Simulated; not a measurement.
{"formula": "Ca2CrZrO6", "space_group": "P2_1/c", "property": "Bader charges", "method": {"name": "r²SCAN+U (U = 1 eV on Cr), with Bader's analysis of the density", "program": "our DFT code", "known_error": "In our tests on over 100 crystals, our DFT code's and VASP's mean charges of an element differed by 0.01 e in the median, and by about 0.3 e at most, in perchlorates, where our DFT code's match a calculation with all the electrons."}, "notes": ["A Bader charge is not an oxidation state: in a salt it's usually smaller, and in an alloy it also counts how the atoms share the space.", "Our own script averages the atoms' charges, and gives any maximum of the density on a bond between two like atoms of a non-metal or metalloid to those atoms.", "The remaining notes are on the crystal's structure and ground state.", "r²SCAN+U can choose the wrong magnetic order, or give one to a crystal that really has none."], "structure": {"cell": {"a": 5.437, "b": 5.587, "c": 9.401, "beta": 124.96}, "sites": [["Ca", "4e", 0.2365, 0.0479, 0.7489], ["Cr", "2a", 0, 0, 0], ["Zr", "2d", 0.5, 0, 0.5], ["O", "4e", 0.1503, 0.2136, 0.451], ["O", "4e", 0.2357, 0.6966, 0.4553], ["O", "4e", 0.3252, 0.0259, 0.2371]], "relaxed_in": "r²SCAN+U (U = 1 eV on Cr)", "starting_structure": "a calculated one from the Alexandria database"}, "values": {"mean_charges_e": {"Ca": 1.6, "Cr": 2.11, "Zr": 2.61, "O": -1.32}, "mean_basin_volumes_Å3": {"Ca": 11.5, "Cr": 6.7, "Zr": 9.8, "O": 12.9}}, "ground_state": {"method": "r²SCAN+U", "program": "our DFT code", "energy_above_hull_meV_per_atom": 43, "magnetic_order": "ferromagnetic"}, "notes_on_the_results": {"notes": ["The remaining notes are on the crystal's structure and ground state.", "In our tests on oxides of tetravalent or pentavalent Cr, so narrow a gap in r²SCAN with a U was typically a quarter of HSE06's. So it may be several times too narrow, though the only one that we could set against measurement was too wide."]}, "run_times": {"this_property": ["Our DFT code, r²SCAN+U single point with Bader charges (20 atoms, 192 k-points, spin-polarised): 46 s on 16 vCPUs (AMD EPYC)."]}}